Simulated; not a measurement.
{"formula": "La2SbS", "space_group": "P-3m1", "property": "Mössbauer parameters", "of": {"nucleus": "121Sb"}, "method": {"name": "r²SCAN+rVV10", "program": "dft", "known_error": "In our tests its isomer shifts missed 16 measured ones by 0.5 mm/s on average, and its quadrupole couplings missed 83 measured ones of various elements, three of them Sb's, by 10% in the median."}, "notes": ["The parameters are for atoms at rest. Velocities are for the γ ray of 37.13 keV. The coupling is eQVzz, for the ground level's tabulated quadrupole moment Q of −543 mb (Stone, IAEA, INDC(NDS)-0833, 2021). A site's number counts its element's sites in the structure's order.", "The isomer shift is against InSb, from the density at the nucleus by a straight line that is fitted to the measured shifts of 16 sites. In our tests that line put InSb itself at +0.47 mm/s, and not at zero. How well it ranks similar crystals hasn't been tested.", "Spin–orbit coupling is left out, which can move the gradients at and beside Sb. In our tests it moved some heavy elements' by next to nothing, and Bi's in Bi₂Se₃ by over half."], "caution": "Some of these results are doubtful; see the notes after them.", "structure": {"cell": {"a": 4.393, "c": 21.37}, "sites": [["La", "2c", 0, 0, 0.2749], ["La", "2d", "1/3", "2/3", 0.0919], ["La", "2d", "1/3", "2/3", 0.5728], ["Sb", "1a", 0, 0, 0], ["Sb", "2d", "1/3", "2/3", 0.8152], ["S", "1b", 0, 0, 0.5], ["S", "2d", "1/3", "2/3", 0.3513]], "relaxed_in": "r²SCAN+rVV10", "starting_structure": "a calculated one from the Alexandria database"}, "values": {"sites": {"Sb1": {"isomer_shift_mm_per_s": 1.01, "quadrupole_coupling_mm_per_s": -0.66, "Vzz_1e21_V_per_m2": 1.51, "asymmetry": 0, "Vzz_axis": "along c"}, "Sb2": {"isomer_shift_mm_per_s": 1.06, "quadrupole_coupling_mm_per_s": -0.5, "Vzz_1e21_V_per_m2": 1.13, "asymmetry": 0, "Vzz_axis": "along c"}}, "mean_isomer_shift_mm_per_s": 1.04}, "ground_state": {"method": "r²SCAN+rVV10", "program": "dft", "energy_above_hull_meV_per_atom": 45, "magnetic_order": "none"}, "notes_on_the_results": {"notes": ["At Sb1, a coarser mesh of k-points changes the quadrupole coupling by 0.04 mm/s.", "At Sb2, a coarser mesh of k-points changes the quadrupole coupling by 0.06 mm/s.", "By Löwdin's projections, Sb1's valence shell holds 1.52 s and 3.87 p electrons, of which the p orbital along the axis of Vzz holds 1.28 electrons, and the two across it 1.29 each on average; Sb2's valence shell holds 1.52 s and 3.86 p electrons, of which the p orbital along the axis of Vzz holds 1.29 electrons, and the two across it 1.29 each on average. These counts move charge from anions to cations, so they compare only between sites with like neighbours, and to about 0.03 electron. In our tests an imbalance of under 0.2 electron followed the gradient poorly. In a few test crystals an s electron was worth about −19 mm/s of shift, and a p electron +1.", "The remaining notes are on the crystal's structure and ground state.", "Another structure of this formula, one from Alexandria in space group R-3m, lies 6 meV per atom below the crystal."]}, "run_times": {"this_property": ["r²SCAN+rVV10 single point with electric field gradients, 2 runs (12 atoms): 11 s (576 k-points) and 16 s (288 k-points) on 16 vCPUs.", "r²SCAN+rVV10 single point (12 atoms, 288 k-points): 18 s on 16 vCPUs (Intel Xeon).", "Together these used 12 vCPU-minutes."]}}